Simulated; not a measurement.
{"formula": "InGaCrF6", "space_group": "C2", "property": "refractive index and optical absorption", "method": {"name": "r²SCAN+U by independent particles, moved to HSE06's gap, without excitons, local fields, phonons or spin–orbit coupling", "program": "dft", "known_error": "We have no test on magnets, and in our tests on 54 other crystals with direct gaps over 1.2 eV, it missed the refractive index measured below the gap by 3% on average."}, "notes": ["In a magnet one shift for all transitions is crude, and those within an ion's own shell, which colour many such crystals, are missing.", "Spin–orbit coupling, which is left out, may change the gap and this spectrum.", "The onsets share the error of HSE06's gap. In our tests on 44 magnetic insulators of 3d metals, HSE06 missed the measured gap, mostly an edge of absorption, by 0.7 eV on average, and was usually too wide.", "Coordinates of k are in the reciprocal axes of the conventional cell.", "The remaining notes are on the crystal's structure and ground state.", "In our tests on five chlorides and bromides, the gap in r²SCAN with a U was up to 1.5 eV too narrow. We have tested no fluoride, whose gap may be several eV too narrow.", "r²SCAN+U can choose the wrong magnetic order, or give one to a crystal that really has none."], "caution": "The crystal's structure or ground state is in some doubt; see the notes after the results.", "values": {"refractive_index_at_long_wavelengths": 1.58, "electronic_permittivity": 2.49, "refractive_index_at_589_nm": 1.6, "refractive_index_at_589_nm_by_polarisation": {"at 21° from c": 1.59, "at 19° from a": 1.61, "along b": 1.61}, "birefringence_at_long_wavelengths": 0.013, "birefringence_at_589_nm": 0.015, "abbe_number": 30, "onset_of_direct_absorption_at_1_per_μm_eV": 3.78, "onset_above_band_gap_eV": 0.08, "onset_of_direct_absorption_at_10_per_μm_eV": 5.73, "direct_absorption_at_589_nm_per_μm": 0, "efficiency_of_an_ideal_solar_cell_0.5_μm_thick_by_direct_absorption_percent": 0.3}, "structure": {"cell": {"a": 5.627, "b": 9.039, "c": 5.871, "beta": 91.45}, "sites": [["In", "2a", 0, 0, 0], ["Ga", "2b", 0, 0.3231, 0.5], ["Cr", "2b", 0, 0.6612, 0.5], ["F", "4c", 0.1215, 0.4872, 0.679], ["F", "4c", 0.1396, 0.1883, 0.7028], ["F", "4c", 0.2057, 0.8135, 0.6584]], "relaxed_in": "r²SCAN+U (U = 1 eV on Cr)", "starting_structure": "a calculated one from the Alexandria database"}, "ground_state": {"method": "r²SCAN+U", "program": "dft", "energy_above_hull_meV_per_atom": 84, "magnetic_order": "ferromagnetic", "kind_of_order_is_decided_in_this_method": false}, "notes_on_the_results": {"notes": ["Every transition is moved up by 1.50 eV, which makes the least direct gap 3.73 eV, as in HSE06. The band gap in HSE06 is 3.70 eV, and without phonons nothing is absorbed between the two.", "The transition across r²SCAN+U's least direct gap, at the zone-boundary point k = (0.5, 0.5, 0), is weak: its Kane energy 2|p|²/m is 0.03 eV, as a mean over polarisations. The first transition at that point whose mean Kane energy is 1 eV or more lies 2.06 eV higher.", "The polarisations' onsets lie close together: their spread, from where one reaches 1 per μm to where all do, is 0.08 eV.", "Up to 11 eV, the mean ε₂, smoothed, has peaks of 0.24 at 4.7 eV, 3.3 at 6.4 eV, 2.1 at 7.6 eV and 1.7 at 9.7 eV.", "The remaining notes are on the crystal's structure and ground state.", "The magnetic order is undecided, since the lowest states are too close to rank with confidence.", "The gap depends on the order: in r²SCAN+U and on the same k-points, another state, with opposed spins and no net moment, has a gap that is 0.11 eV wider."]}, "run_times": {"this_property": ["HSE06 single point with band energies (9 atoms, 48 k-points, bands at 6 k-points, spin-polarised): 45 s on 16 vCPUs (AMD EPYC).", "r²SCAN+U single point with independent-particle optics, 2 runs (9 atoms, 288 k-points, spin-polarised): 37 s (1 k-point for the optics, 20 empty bands) and 4.3 min (36 empty bands) on 16 vCPUs (AMD EPYC).", "Together these used 91 vCPU-minutes."]}}